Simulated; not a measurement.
{"formula": "Na8Ga2O7", "space_group": "P2_1/c", "property": "point defect", "of": {"defect": "F on O's site", "site": ["O", "4e", 0.0446, 0.6526, 0.6073]}, "method": {"name": "r²SCAN supercell at one k-point, searched from several starting structures in PBEsol, corrected for its size, and set against HSE06's band edges", "program": "VASP 6.6.1, with our DFT code for the band edges and the permittivity, and pydefect 0.10.1 for the correction"}, "notes": ["The remaining notes are on the crystal's structure and ground state.", "The gap in r²SCAN is typically 20 to 30% too narrow, by our tests."], "caution": "Some of these results are doubtful; see the notes after them.", "values": {"host_band_gap_eV": 3.98, "stable_charges": [1, 0], "further_charges_may_be_stable": true, "transition_levels": [{"charges": "+1/0", "above_valence_band_eV": null, "below_conduction_band_eV": null}], "formation_energy_with_fermi_level_at_valence_band_top_eV": {"+1": -2.03, "0": null, "-1": 4.9}, "formation_energy_with_fermi_level_in_mid_gap_eV": -0.04, "growth_for_these_energies": {"favours_the_defect": "most", "chemical_potentials_from_elements_at_0_K_eV": {"F": -5.59, "O": -3.87}, "in_equilibrium_with": ["solid NaF from the Materials Project", "solid Na₇Ga₁₃", "solid NaGaO₂ from the Materials Project"]}, "unpaired_electrons": {"+1": 0, "0": 1}}, "structure": {"cell": {"a": 8.611, "b": 10.914, "c": 9.969, "beta": 107.69}, "sites": [["Na", "4e", -0.0002, 0.2321, 0.1277], ["Na", "4e", 0.0687, 0.0281, 0.6434], ["Na", "4e", 0.1596, 0.5039, 0.4828], ["Na", "4e", 0.2132, 0.2502, 0.9294], ["Na", "4e", 0.2435, 0.5539, 0.7904], ["Na", "4e", 0.3824, 0.026, 0.5781], ["Na", "4e", 0.3946, 0.7402, 0.4679], ["Na", "4e", 0.4139, 0.0381, 0.8566], ["Ga", "4e", 0.1927, 0.7158, 0.154], ["Ga", "4e", 0.4068, 0.2026, 0.226], ["O", "4e", 0.0446, 0.6526, 0.6073], ["O", "4e", 0.1729, 0.616, 0.9976], ["O", "4e", 0.1784, 0.6184, 0.3013], ["O", "4e", 0.2503, 0.1757, 0.6834], ["O", "4e", 0.3979, 0.1115, 0.379], ["O", "4e", 0.394, 0.1106, 0.0675], ["O", "4e", 0.3971, 0.7021, 0.7175]], "relaxed_in": "r²SCAN", "starting_structure": "a measured one from the Crystallography Open Database"}, "ground_state": {"method": "r²SCAN", "program": "our DFT code", "energy_above_hull_meV_per_atom": 0, "magnetic_order": "none"}, "notes_on_the_results": {"notes": ["Charges from +1 to −1 were calculated, in a supercell of 68 atoms whose images lie 8.6 Å apart. There, at one mean-value k-point, away from Γ, VASP relaxed 13 defect structures with PBEsol, and then, with r²SCAN, the best at each charge that the defect held. A relaxation stops, often at its first step in the second functional, once it is predicted to gain under 4 meV more in the first or 8 meV in the second, and that gain is counted. One that runs out of steps may have up to 50 meV left. The size correction (after Kumagai and Oba) uses a static permittivity of 7.4 to 9.9 by axis. Of three sites it is on the one that is lowest at a charge of +1, by 0.03 and 0.51 eV in PBEsol. Its other charges were started only there, and on another site its levels may differ. Of the seven sites that O has, only three were calculated.", "Aligned by the mean electrostatic potential, HSE06's valence-band top lies 0.76 eV below r²SCAN's, and its conduction-band bottom 0.22 eV above r²SCAN's, whose gap is 3.00 eV with the supercell's settings. Unless it is said below, a deep level stays put while those edges move, so its depth changes by that edge's shift.", "It isn't known whether the defect can turn negative.", "At a charge of +1, it has 1 Ga at 2.06 Å and 5 Na at 2.39 to 2.81 Å, where O had 1 Ga at 1.88 Å and 5 Na at 2.35 to 2.43 Å. At a charge of 0 the defect has the localised electron. 36% of its orbital is on one Ga, with 42% in all on three O and 6% on one F nearby. The Ga's 3 bonds to O, of 1.80 to 1.86 Å, lengthen by between 0.05 and 0.08 Å, and its bond to F, of 2.06 Å, lengthens by 0.85 Å. The Ga moves 0.24 Å relative to those neighbours.", "At a charge of −1 it or the atoms near it can rearrange, but the best such structure that was found misses being stable by 0.10 eV where it comes nearest: it has 5 Na at 2.09 to 2.24 Å, where O had 1 Ga at 1.88 Å and 5 Na at 2.35 to 2.43 Å (of which 2 Na are now 3.80 to 4.16 Å away and 1 Ga is now 3.56 Å away), and lies 2.0 Å off the site.", "The following capture's numbers are only for information, and aren't settled, since the energy of one of its two charges isn't. At a charge of 0 the defect can capture a hole from the valence-band top, which frees 2.85 eV. The atoms then move, by 5.5 amu^½ Å in mass-weighted distance, and give 1.83 eV to phonons, so the emission peaks at 1.02 eV. Of that relaxation, 0.45 eV is the correction for the cell's size, mostly for the ions' polarisation beyond it. The motion and its forces are only those within the cell. By the forces that set off that motion, the phonons' mean energy is 42 meV, and so the Huang–Rhys factor is 44. That makes the band 0.65 eV wide at half its height in the cold, and 0.80 eV at 300 K. The two states' parabolas cross 0.14 eV up, which is the classical barrier to capture without light. Any error in HSE06's gap passes into these energies.", "At a charge of 0 the electron is loosely trapped. In our tests such ones came out up to 1.1 eV deeper than in HSE06, so that charge's energy and levels aren't settled.", "These numbers aren't settled, and are only for information. With the Fermi level at the valence-band top, the formation energy came out at 0.82 eV at a charge of 0. A localised carrier's energy is from an orbital of the distorted cell without it, and moves with its band edge from r²SCAN to HSE06. Counted from the valence-band top, the runs put the level (+1/0) at 2.85 eV.", "F₂ and O₂ are taken as no richer than at 1000 K and 1 bar, and all else is at 0 K. With the Fermi level less than 2.03 eV above the valence-band top its energy is below zero, so it would form until it had pushed the Fermi level back.", "Only the nearest neighbours are listed, so longer bonds may be left out. HSE06 often makes so wide a gap too narrow, by a few tenths of an eV or, in the widest, by over 2 eV, so levels may lie further from one edge or both than is given, and one just inside the true gap may be missed. The edges' error also passes into the formation energies of charged states, and of those with a shallow or localised carrier."], "on_the_method": {"known_error": "Twenty donors' levels were 0.15 eV from measured ones on average, but the seven deeper than 0.1 eV were 0.4 off and the worst 1.4; formation energies were 0.5 eV off for Schottky and Frenkel pairs, nearly all in halides, and a like calculation of neutral oxygen vacancies was 0.8 eV off."}}, "run_times": {"this_property": ["Our DFT code, r²SCAN single point (68 atoms, 12 k-points): 8 s on 16 vCPUs (AMD EPYC).", "Our DFT code, HSE06 single point with band energies (68 atoms, 12 k-points, bands at 1 k-point): 4.1 min on 32 vCPUs (AMD EPYC).", "Our DFT code, r²SCAN single point with band energies (68 atoms, 24 k-points, bands at 4 k-points): 17 s on 16 vCPUs (AMD EPYC).", "Our DFT code, r²SCAN DFPT Γ-point phonons, permittivity and Born charges with their ground state (68 atoms, 12 k-points, further k-points of its own for the field's response): 6.3 min on 16 vCPUs (AMD EPYC).", "pydefect, finite-size charge corrections, 16 runs: 1 to 3 s each on 4 vCPUs (AMD EPYC), summing to 30 s.", "Its runs, timed or not, include those on the perfect crystal, and any on an element, but not those behind its hull of competing phases."]}}